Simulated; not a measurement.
{"formula": "Sr2FeUO6", "space_group": "P2_1/c", "property": "phonon spectrum", "method": {"name": "harmonic phonons by finite displacements in r²SCAN+U", "program": "The DFT code for the forces and phonopy 4.13 for the interpolation, with our own scripts for the force constants and sums", "known_error": "In our tests of r²SCAN on magnetic insulators, mostly with a U, the highest optical frequency at Γ, without any longitudinal shift, was typically 1% from the measured one and at worst 35% (17 crystals), and the entropy, which lacks the spins' part, up to 22% too low (4)."}, "notes": ["The force constants are from frozen waves at 8 distinct wavevectors, on a superlattice that is at least 11 Å across.", "The LO–TO splitting is from Born charges and ε∞ found by perturbation theory with PBEsol+U, on the crystal as relaxed in PBEsol+U, with a U of 3.5 eV on Fe, so the longitudinal modes and the highest frequency are less sure than the rest.", "The sums over the modes are given whether or not the crystal survives to each temperature, and leave out anharmonicity, thermal expansion and the spins' part.", "An instability between the calculated wavevectors could be missed, as could a weak one to a uniform strain.", "The Debye temperature is that of a Debye spectrum with the same mean frequency, and can lie far from the usual one, which rests on the sound waves.", "The dispersion's lines are in the reciprocal axes of the conventional cell, and run from Γ up to the wave that doubles the primitive cell. A point with * is interpolated, which is least sure for the lowest branches, and can make a real mode imaginary. At ζ = 0 the longitudinal modes have their shift for that direction.", "Wavevectors q are in the reciprocal axes of the conventional cell.", "The vibrations are calculated without spin–orbit coupling, which can shift them with such heavy atoms.", "The remaining notes are on the crystal's structure and ground state.", "In our tests on oxides, the gap in r²SCAN with a U missed measured ones by 0.5 eV on average, and was about as often too wide as too narrow.", "r²SCAN+U can choose the wrong magnetic order, or give one to a crystal that really has none."], "caution": "The crystal's structure or ground state is in some doubt; see the notes after the results.", "structure": {"cell": {"a": 5.847, "b": 5.932, "c": 9.982, "beta": 125.72}, "sites": [["Sr", "4e", 0.2418, 0.0419, 0.7491], ["Fe", "2a", 0, 0, 0], ["U", "2d", 0.5, 0, 0.5], ["O", "4e", 0.1754, 0.2, 0.4591], ["O", "4e", 0.2581, 0.7171, 0.4576], ["O", "4e", 0.3261, 0.0224, 0.2457]], "relaxed_in": "r²SCAN+U (U = 2.5 eV on Fe and 1 eV on uranium)", "starting_structure": "a calculated one from the Materials Project"}, "values": {"has_imaginary_modes": false, "highest_frequency_cm-1": 713, "optical_frequencies_at_gamma_cm-1": [77, 82, 101, 103, 111, 112, 125, 126, 130, 130, 131, 133, 144, 148, 150, 157, 159, 174, 190, 190, 196, 205, 207, 217, 229, 230, 247, 250, 252, 254, 257, 280, 281, 289, 301, 307, 314, 330, 330, 344, 346, 355, 359, 379, 380, 395, 405, 428, 528, 534, 536, 541, 546, 554, 615, 695, 713], "frequencies_at_zone_boundary_cm-1": {"q = (0, 0, 1/2)": [53, 53, 56, 56, 99, 99, 107, 107, 112, 112, 115, 115, 134, 134, 145, 145, 157, 157, 166, 166, 177, 177, 196, 196, 202, 202, 219, 219, 236, 236, 249, 249, 267, 267, 285, 285, 289, 289, 324, 324, 338, 338, 351, 351, 369, 369, 373, 373, 415, 415, 456, 456, 537, 537, 545, 545, 655, 655, 707, 707], "q = (1/2, 0, 0)": [60, 65, 73, 79, 90, 91, 97, 100, 101, 111, 112, 126, 136, 141, 147, 148, 154, 158, 159, 166, 169, 180, 184, 188, 196, 202, 218, 222, 225, 234, 242, 245, 253, 275, 281, 287, 303, 305, 306, 315, 321, 327, 346, 349, 366, 371, 399, 413, 458, 462, 462, 483, 483, 490, 507, 519, 662, 671, 706, 709], "q = (1/2, 0, 1/2)": [60, 60, 70, 70, 96, 96, 100, 100, 109, 109, 120, 120, 138, 138, 142, 142, 150, 150, 158, 158, 185, 185, 186, 186, 194, 194, 224, 224, 237, 237, 249, 249, 259, 259, 274, 274, 303, 303, 314, 314, 329, 329, 345, 345, 365, 365, 391, 391, 452, 452, 469, 469, 513, 513, 535, 535, 650, 650, 706, 706], "q = (0, 1/2, 0)": [61, 61, 73, 73, 91, 91, 99, 99, 108, 108, 121, 121, 127, 127, 146, 146, 149, 149, 173, 173, 180, 180, 195, 195, 201, 201, 226, 226, 230, 230, 245, 245, 273, 273, 278, 278, 297, 297, 320, 320, 327, 327, 346, 346, 365, 365, 385, 385, 449, 449, 466, 466, 515, 515, 534, 534, 651, 651, 705, 705], "q = (0, 1/2, 1/2)": [63, 63, 66, 66, 82, 82, 100, 100, 101, 101, 129, 129, 145, 145, 149, 149, 163, 163, 164, 164, 173, 173, 192, 192, 204, 204, 213, 213, 228, 228, 251, 251, 265, 265, 282, 282, 302, 302, 324, 324, 327, 327, 340, 340, 368, 368, 399, 399, 460, 460, 473, 473, 481, 481, 514, 514, 668, 668, 706, 706], "q = (1/2, 1/2, 1/2)": [63, 63, 81, 81, 87, 87, 104, 104, 107, 107, 127, 127, 132, 132, 137, 137, 143, 143, 166, 166, 172, 172, 188, 188, 202, 202, 222, 222, 243, 243, 254, 254, 273, 273, 289, 289, 303, 303, 313, 313, 320, 320, 333, 333, 362, 362, 366, 366, 420, 420, 530, 530, 542, 542, 572, 572, 596, 596, 701, 701], "q = (1/2, 1/2, 0)": [75, 75, 84, 84, 87, 87, 93, 93, 97, 97, 115, 115, 139, 139, 142, 142, 158, 158, 165, 165, 177, 177, 188, 188, 201, 201, 213, 213, 241, 241, 266, 266, 279, 279, 282, 282, 295, 295, 308, 308, 331, 331, 331, 331, 366, 366, 381, 381, 440, 440, 453, 453, 555, 555, 561, 561, 629, 629, 702, 702]}, "dispersion_cm-1": {"(ζ, 0, 0)": {"ζ = 0": [0, 0, 0, 77, 84, 101, 103, 111, 111, 125, 127, 130, 130, 131, 134, 144, 150, 157, 159, 160, 174, 190, 196, 203, 205, 207, 217, 230, 231, 247, 250, 252, 255, 265, 281, 281, 289, 301, 307, 314, 330, 339, 346, 355, 359, 379, 380, 382, 395, 405, 428, 528, 534, 539, 541, 554, 615, 658, 695, 713], "ζ = 1/4*": [46, 48, 69, 71, 90, 94, 102, 104, 115, 116, 120, 121, 133, 135, 136, 144, 144, 154, 163, 166, 169, 189, 190, 196, 196, 209, 215, 228, 229, 234, 249, 250, 257, 263, 279, 279, 295, 297, 315, 321, 327, 334, 349, 352, 361, 374, 381, 399, 425, 428, 440, 507, 516, 526, 527, 530, 644, 666, 701, 710], "ζ = 1/2": [60, 65, 73, 79, 90, 91, 97, 100, 101, 111, 112, 126, 136, 141, 147, 148, 154, 158, 159, 166, 169, 180, 184, 188, 196, 202, 218, 222, 225, 234, 242, 245, 253, 275, 281, 287, 303, 305, 306, 315, 321, 327, 346, 349, 366, 371, 399, 413, 458, 462, 462, 483, 483, 490, 507, 519, 662, 671, 706, 709]}, "(0, ζ, 0)": {"ζ = 0": [0, 0, 0, 77, 82, 101, 103, 111, 111, 126, 126, 130, 131, 133, 133, 144, 148, 157, 159, 162, 174, 190, 196, 197, 207, 212, 217, 229, 231, 247, 251, 252, 254, 257, 280, 281, 301, 307, 313, 326, 330, 341, 344, 346, 355, 359, 380, 383, 395, 405, 428, 528, 536, 541, 546, 554, 615, 646, 695, 713], "ζ = 1/4*": [34, 40, 62, 75, 83, 95, 100, 106, 112, 117, 123, 124, 128, 131, 137, 148, 152, 157, 160, 168, 176, 190, 191, 194, 203, 208, 223, 229, 229, 243, 245, 247, 265, 267, 277, 280, 295, 306, 316, 323, 326, 331, 342, 354, 360, 364, 384, 385, 410, 429, 443, 504, 526, 534, 536, 544, 636, 649, 698, 711], "ζ = 1/2": [61, 61, 73, 73, 91, 91, 99, 99, 108, 108, 121, 121, 127, 127, 146, 146, 149, 149, 173, 173, 180, 180, 195, 195, 201, 201, 226, 226, 230, 230, 245, 245, 273, 273, 278, 278, 297, 297, 320, 320, 327, 327, 346, 346, 365, 365, 385, 385, 449, 449, 466, 466, 515, 515, 534, 534, 651, 651, 705, 705]}, "(0, 0, ζ)": {"ζ = 0": [0, 0, 0, 77, 84, 101, 103, 111, 111, 125, 126, 130, 130, 131, 144, 145, 150, 153, 157, 159, 174, 190, 190, 196, 205, 207, 217, 230, 240, 247, 250, 252, 254, 272, 281, 282, 289, 301, 307, 328, 330, 339, 346, 355, 359, 362, 379, 380, 395, 405, 428, 534, 536, 541, 542, 554, 615, 661, 695, 713], "ζ = 1/4*": [27, 29, 56, 71, 76, 105, 105, 106, 108, 121, 122, 127, 131, 139, 140, 146, 152, 153, 161, 164, 172, 190, 191, 194, 204, 207, 212, 234, 235, 242, 244, 254, 259, 271, 281, 288, 289, 292, 317, 325, 333, 337, 352, 353, 362, 366, 376, 379, 406, 410, 424, 511, 536, 537, 542, 549, 634, 661, 700, 711], "ζ = 1/2": [53, 53, 56, 56, 99, 99, 107, 107, 112, 112, 115, 115, 134, 134, 145, 145, 157, 157, 166, 166, 177, 177, 196, 196, 202, 202, 219, 219, 236, 236, 249, 249, 267, 267, 285, 285, 289, 289, 324, 324, 338, 338, 351, 351, 369, 369, 373, 373, 415, 415, 456, 456, 537, 537, 545, 545, 655, 655, 707, 707]}}, "density_of_states": {"bin_width_cm-1": 40, "percent_of_modes": [0, 6, 12, 12, 11, 8, 9, 8, 8, 6, 3, 3, 3, 5, 0, 1, 2, 3]}, "mean_frequency_cm-1": 278, "mean_frequency_by_element_cm-1": {"Sr": 129, "Fe": 196, "U": 172, "O": 358}, "debye_temperature_of_the_mean_frequency_K": 533, "widest_gap_cm-1": 24, "branch_groups": [{"branches": 56, "range_cm-1": [0, 572], "kinetic_energy_percent": {"O": 57, "Sr": 21, "Fe": 11, "U": 11}}, {"branches": 2, "range_cm-1": [596, 671], "kinetic_energy_percent": {"O": 93}}, {"branches": 2, "range_cm-1": [695, 713], "kinetic_energy_percent": {"O": 99}}], "zero_point_energy_meV_per_atom": 51.6, "vibrational_free_energy_meV_per_atom": {"50 K": 51, "100 K": 49, "200 K": 36, "298 K": 15, "600 K": -89, "1000 K": -285}, "vibrational_entropy_J_per_K_mol_atoms": {"50 K": 2.0, "100 K": 7.0, "200 K": 17.0, "298 K": 24.7, "600 K": 40.5, "1000 K": 52.9}, "isochoric_heat_capacity_J_per_K_mol_atoms": {"50 K": 4.3, "100 K": 10.6, "200 K": 17.9, "298 K": 21.0, "600 K": 23.8, "1000 K": 24.5}, "isochoric_specific_heat_at_298_K_J_per_g_K": 0.371, "mean_on_site_force_constant_N_per_m": {"Sr": 104, "Fe": 140, "U": 681, "O": 145}, "rms_displacement_along_one_axis_at_298_K_Å": {"Sr": 0.09, "Fe": 0.075, "U": 0.062, "O": 0.097}, "rms_displacement_along_one_axis_at_0_K_Å": {"Sr": 0.042, "Fe": 0.042, "U": 0.026, "O": 0.062}, "rms_displacement_by_axis_at_298_K_Å": {"Sr": {"a": 0.089, "b": 0.092, "c": 0.09}, "Fe": {"a": 0.078, "b": 0.078, "c": 0.074}, "U": {"a": 0.063, "b": 0.063, "c": 0.061}, "O": {"a": 0.096, "b": 0.099, "c": 0.097}}}, "ground_state": {"method": "r²SCAN+U", "program": "dft", "energy_above_hull_meV_per_atom": 45, "magnetic_order": "antiferromagnetic"}, "notes_on_the_results": {"notes": ["The optical frequencies at Γ are without the shift of the longitudinal modes, which takes none above the highest.", "The zone's boundary is listed only where a wave doubles the cell. The softest mode there has 45% of its kinetic energy on U, 34% on Sr and 15% on O, and moves the atoms mostly along a.", "The forces are those of its calculated antiferromagnetic order at 0 K.", "The remaining notes are on the crystal's structure and ground state.", "The crystal lies 45 meV per atom above another structure of this formula, one from the Materials Project in space group P2_1/c too, with much the same sites but 2% smaller in volume.", "The lowest calculated mixture of competing phases rests on the fitted energy of Fe, with which that metal's compounds are usually off by 0.1 eV for each of its atoms, and seldom by over 0.3. Alloys and other metal-rich compounds of Fe are left out in r²SCAN+U, and one of them might lower the mixture."]}, "run_times": {"this_property": ["r²SCAN+U single point, 145 runs (spin-polarised): from 96 s (20 atoms, 192 k-points) to 24 min (40 atoms, 96 k-points) on 16 vCPUs, summing to 18 h.", "PBEsol+U single point, 4 runs (20 atoms, spin-polarised): from 13 s (24 k-points, light settings) to 44 s (36 k-points) on 4 vCPUs (AMD EPYC), summing to 1.9 min.", "PBEsol+U single point, 2 runs (20 atoms, spin-polarised): 54 s (150 k-points) and 64 s (192 k-points) on 16 vCPUs (AMD EPYC).", "PBEsol+U search for the lowest filling of the orbitals, 2 runs (20 atoms, 8 k-points, spin-polarised, light settings): 12 to 44 s each on 4 vCPUs (AMD EPYC).", "PBEsol+U relaxation (20 atoms, 72 k-points, spin-polarised, 7 steps): 2.2 min on 16 vCPUs (AMD EPYC).", "PBEsol+U single point with band energies, 3 runs (20 atoms, 150 k-points, spin-polarised): from 41 s (bands at 45 k-points) to 72 s (bands at 261 k-points) on 16 vCPUs (AMD EPYC), summing to 2.6 min.", "PBEsol+U DFPT permittivity and Born charges with their ground state (20 atoms, 96 k-points, 384-point k-mesh for the field's response in a reduced basis, spin-polarised): 9.6 min on 32 vCPUs (Intel Xeon).", "phonopy, phonon spectrum and thermal properties from given force constants (20 atoms): 5 s on 4 vCPUs (AMD EPYC).", "phonopy, phonon density of states from given force constants (20 atoms): 3 s on 4 vCPUs (AMD EPYC).", "phonopy, phonon dispersion from given force constants (20 atoms): 2 s on 4 vCPUs (AMD EPYC).", "Together these used 299 vCPU-hours."]}}